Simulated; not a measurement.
{"formula": "AlF3", "space_group": "R-3c", "property": "Bader charges", "method": {"name": "r²SCAN, with Bader's analysis of the density", "program": "our DFT code", "known_error": "In our tests on over 100 crystals, our DFT code's and VASP's mean charges of an element differed by 0.01 e in the median, and by about 0.3 e at most, in perchlorates, where our DFT code's match a calculation with all the electrons."}, "notes": ["A Bader charge is not an oxidation state: in a salt it's usually smaller, and in an alloy it also counts how the atoms share the space.", "Our own script averages the atoms' charges, and gives any maximum of the density on a bond between two like atoms of a non-metal or metalloid to those atoms.", "The remaining notes are on the crystal's structure and ground state.", "The gap of a halide in r²SCAN is typically 25 to 35% too narrow, by our tests."], "values": {"mean_charges_e": {"Al": 2.66, "F": -0.89}, "mean_basin_volumes_Å3": {"Al": 3.0, "F": 13.3}}, "structure": {"cell": {"a": 4.883, "c": 12.483}, "sites": [["Al", "6b", 0, 0, 0], ["F", "18e", 0.4135, 0, 0.25]], "relaxed_in": "r²SCAN", "starting_structure": "a calculated one from the Materials Project"}, "ground_state": {"method": "r²SCAN", "program": "our DFT code", "energy_above_hull_meV_per_atom": 0, "magnetic_order": "none"}, "notes_on_the_results": {"notes": ["The remaining notes are on the crystal's structure and ground state.", "The crystal's relaxation began in space group C2/c with 8 atoms in the primitive cell, and ended within 0.03 Å of the higher symmetry of space group R-3c."]}, "run_times": {"this_property": ["Our DFT code, r²SCAN single point with Bader charges (8 atoms, 432 k-points): 5 s on 4 vCPUs (AMD EPYC)."]}}